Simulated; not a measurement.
{"formula": "CaSnF6", "space_group": "P312", "property": "orbital make-up of the electronic states", "method": {"name": "r²SCAN, with Löwdin's projections of the states", "program": "our DFT code", "known_error": "In our tests on 61 crystals, our DFT code and VASP agreed within 0.05 eV on a centre and 1 point on a share nine times in ten, but another choice of orbitals often changes a share by 10 to 60% of itself, and typically moves a centre by 0.1 eV, or by 0.3 for an early metal's d and 0.7 for a metal's p."}, "notes": ["Our DFT code projects the states on free atoms' orbitals, made orthogonal by Löwdin's method, and our own script averages over energy, so counts and shares are approximate.", "A shell's centre is the mean energy of the middle 80% of its filled states, over all its element's atoms, and its marks are the means around their 10% and 90% points. Its count includes its share of the bonds, so a formally empty shell has one too.", "What a shell has below the lowest energy that is counted, as in the 2s bands of N, O and F, is left out, so its count can be short.", "Energies are from the valence-band top, and states are counted down to −12 eV, or −17 for Sn 5s. A shell may have gaps between its marks, so its centre is a mean and needn't be a level. Weight in a distant band can pull a mark far out, and the centre too.", "The shares of the highest filled and the lowest empty state are means over any states that are degenerate with them. Those within 0.3 eV can differ, since a flatter band nearby can outweigh that state.", "The empty d shell of Ca is projected on for the shares, and not for the counts.", "The d shell of Ca is wide enough to take in part of the neighbours' states, so its weight in the filled states can be too high.", "These states are calculated without spin–orbit coupling, which would split Sn 5p.", "The remaining notes are on the crystal's structure and ground state.", "The gap of a halide in r²SCAN is typically 25 to 35% too narrow, by our tests."], "caution": "Some of these results are doubtful; see the notes after them.", "values": {"filled_shells": {"Sn 5s": {"electrons_per_atom": 0.5, "centre_eV": -4.86, "lower_mark_eV": -4.9, "upper_mark_eV": -4.8}, "Sn 5p": {"electrons_per_atom": 0.6, "centre_eV": -2.57, "lower_mark_eV": -2.8, "upper_mark_eV": -1.4}, "F 2p": {"electrons_per_atom": 5.7, "centre_eV": -0.97, "lower_mark_eV": -2.9, "upper_mark_eV": -0.1}}, "shares_within_0.3_eV_of_the_valence_band_top_percent": {"F 2p": 99}, "shares_within_0.3_eV_of_the_conduction_band_bottom_percent": {"Sn 5s": 39, "F 2p": 18, "the rest": 42}, "shares_of_the_highest_filled_state_percent": {"F 2p": 100}, "shares_of_the_lowest_empty_state_percent": {"Sn 5s": 36, "F 2p": 16, "the rest": 48}}, "structure": {"cell": {"a": 5.251, "c": 5.105}, "sites": [["Ca", "1a", 0, 0, 0], ["Sn", "1d", "1/3", "2/3", 0.5], ["F", "6l", 0.037, 0.3576, 0.2713]], "relaxed_in": "r²SCAN", "starting_structure": "a calculated one from the Alexandria database"}, "ground_state": {"method": "r²SCAN", "program": "our DFT code", "energy_above_hull_meV_per_atom": 7, "magnetic_order": "none"}, "notes_on_the_results": {"notes": ["The rest of the states lies in shells that aren't named, such as most elements' outer s, or in no orbital, as between the atoms. At the conduction-band bottom it is so large that the named shells are a poor description. Most metals' empty p shells aren't projected on, so their neighbours' counts and shares take in part of that weight.", "The remaining notes are on the crystal's structure and ground state.", "The crystal lies 7 meV per atom above another structure of this formula, one from the Materials Project in space group R-3."]}, "run_times": {"this_property": ["Our DFT code, r²SCAN single point with density of states, 2 runs (8 atoms, 180 k-points, 1,584-point k-mesh for the density of states): 11 to 13 s each on 16 vCPUs (AMD EPYC).", "Of these, the runs added for the analysis of the shells (methods run: r²SCAN) used 2.9 vCPU-minutes.", "Of these, the runs added for the analysis of the band edges (methods run: r²SCAN) used 3.5 vCPU-minutes.", "A calculation may also rest on runs that weren't added for it."]}}